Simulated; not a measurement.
{"formula": "V2O3F", "space_group": "Imma", "property": "lattice thermal conductivity", "of": {"temperature_K": 300}, "method": {"name": "the phonons' Boltzmann equation with three-phonon, four-phonon and isotope scattering but none by spins, and wave-like tunnelling between branches, on forces from r²SCAN+U", "program": "The DFT code, phono3py 4.13 and FourPhonon 1.3, with our own scripts for the force constants", "known_error": "In our test of r²SCAN near 300 K on 44 crystals that are bonded in three dimensions, it lay typically 13% above single crystals' measured values and 50% above polycrystals', and one in ten was off by a factor of 2. None of those was a metal or a magnet, or held hydrogen."}, "notes": ["The conductivity is a mean over directions, for the perfect lattice as it is at 0 K, whether or not that survives to this temperature.", "The force constants were fitted to the forces in 118 randomly displaced supercells, with Born charges found by perturbation theory with PBEsol+U, on the crystal as relaxed in that, with a U of 2.4 eV on V.", "The forces are those of the ferromagnetic state that was calculated, at 0 K. Heat that the spins carry is left out, and so is their scattering of phonons. That scattering would lower the lattice's part, above all where the spins are disordered. In our test at 300 K, MnF₂, MnO and MnTe, and NiO and Fe₂O₃ with a U, came out at 0.7 to 1.4 times their measured conductivities, but Cr₂O₃ at 3.4 times.", "The strongest bonds set the cubic forces' share, which says little of a loosely held atom.", "The carriers' medians are weighted by the heat that each mode carries, and that of the free path needn't be the product of the other two. These medians follow whichever modes still carry the heat, so more scattering can raise them.", "The carriers' speed along a direction is only its part that way, and the figures that name no direction are of the mean.", "Branches are counted from the lowest at each wavevector.", "The phonons' mesh has 686 wavevectors, and a listed mode's share of the heat is that of all its equivalent wavevectors together. The modes nearest Γ also stand for the longer waves that the mesh misses, so their shares, and those of the lowest frequencies, depend on the mesh.", "Tunnelling between branches is in the conductivity, and is left out of the shares of the heat and of the medians.", "The crystal is taken as perfectly ordered, and any mixing of its elements on one kind of site, as in a solid solution, would usually lower the conductivity, and greatly if their masses differ widely.", "An element's sites are numbered in the order in which the structure lists them.", "The heat capacity and the diffusivity too are the vibrations' alone.", "Wavevectors q are in the reciprocal axes of the conventional cell.", "The remaining notes are on the crystal's structure and ground state.", "In our tests on oxides, the gap in r²SCAN with a U missed measured ones by 0.5 eV on average, and was about as often too wide as too narrow.", "r²SCAN+U can choose the wrong magnetic order, or give one to a crystal that really has none."], "structure": {"cell": {"a": 5.929, "b": 6.29, "c": 6.759}, "sites": [["V", "4c", 0.25, 0.25, 0.25], ["V", "4e", 0, 0.25, 0.7044], ["O", "4e", 0, 0.25, 0.4443], ["O", "8g", 0.25, 0.5566, 0.25], ["F", "4e", 0, 0.25, 0.0477]], "relaxed_in": "r²SCAN+U (U = 1 eV on V)", "starting_structure": "a calculated one from the Materials Project"}, "values": {"conductivity_W_per_m_K": 16, "conductivity_by_axis_W_per_m_K": {"a": 23, "b": 17, "c": 8.6}, "isotopically_pure_conductivity_W_per_m_K": 16, "conductivity_in_100_nm_grains_W_per_m_K": 11, "conductivity_by_axis_within_one_100_nm_grain_W_per_m_K": {"a": 16, "b": 10, "c": 5.8}, "frequency_below_which_heat_is_carried_in_100_nm_grains_cm-1": {"50%": 143, "90%": 334}, "percent_of_heat_by_the_lowest_three_branches_in_100_nm_grains": 58, "lattice_thermal_diffusivity_mm2_per_s": 5.4, "isochoric_heat_capacity_MJ_per_m3_K": 2.98, "heat_carriers": {"median_free_path_nm": 35, "median_speed_km_per_s": 4.1, "median_lifetime_ps": 7.4, "percent_of_heat_capacity_that_carries_half_the_heat": 1.4}, "heat_carriers_along_the_best_direction": {"median_speed_km_per_s": 3.7, "median_lifetime_ps": 6.9, "percent_of_heat_capacity_that_carries_half_the_heat": 1.1}, "heat_carriers_along_the_worst_direction": {"median_speed_km_per_s": 2.4, "median_lifetime_ps": 6.9, "percent_of_heat_capacity_that_carries_half_the_heat": 0.79}, "frequency_below_which_heat_is_carried_cm-1": {"50%": 106, "90%": 300}, "percent_of_heat_by_frequency_cm-1": {"0 to 50": 16, "50 to 100": 31, "100 to 150": 22, "150 to 200": 11, "200 to 250": 5, "250 to 300": 5, "300 to 350": 5, "350 to 400": 2, "over 400": 3}, "percent_of_heat_by_branch": {"1": 18, "2": 31, "3": 22, "4": 5, "5": 2, "6": 3, "7 to 36": 20}, "modes_that_carry_the_most_heat": [{"branch": 3, "at": "q = (1/7, 0, 0)", "equivalent_wavevectors": 2, "frequency_cm-1": 73, "speed_km_per_s": 8.9, "lifetime_ps": 40, "percent_of_heat": 3.9}, {"branch": 3, "at": "q = (0, 1/7, 1/7)", "equivalent_wavevectors": 4, "frequency_cm-1": 81, "speed_km_per_s": 9.0, "lifetime_ps": 18, "percent_of_heat": 2.7}, {"branch": 3, "at": "q = (1/7, 1/7, 1/7)", "equivalent_wavevectors": 8, "frequency_cm-1": 106, "speed_km_per_s": 7.8, "lifetime_ps": 11, "percent_of_heat": 2.3}, {"branch": 3, "at": "q = (1/7, 1/7, 0)", "equivalent_wavevectors": 4, "frequency_cm-1": 97, "speed_km_per_s": 8.3, "lifetime_ps": 16, "percent_of_heat": 2.2}, {"branch": 2, "at": "q = (0, 1/7, 0)", "equivalent_wavevectors": 2, "frequency_cm-1": 35, "speed_km_per_s": 4.5, "lifetime_ps": 86, "percent_of_heat": 2.0}, {"branch": 2, "at": "q = (1/7, 0, 1/7)", "equivalent_wavevectors": 4, "frequency_cm-1": 44, "speed_km_per_s": 4.3, "lifetime_ps": 55, "percent_of_heat": 2.0}, {"branch": 3, "at": "q = (0, 1/7, 0)", "equivalent_wavevectors": 2, "frequency_cm-1": 76, "speed_km_per_s": 9.7, "lifetime_ps": 19, "percent_of_heat": 2.0}, {"branch": 2, "at": "q = (1/7, 0, 0)", "equivalent_wavevectors": 2, "frequency_cm-1": 37, "speed_km_per_s": 4.6, "lifetime_ps": 75, "percent_of_heat": 1.9}], "heat_capacity_weighted_anharmonic_linewidth_percent_of_frequency": 1.1, "cubic_forces_at_classical_thermal_displacements_percent_of_harmonic": 15, "four_phonon_percent_of_heat_carrying_phonons_scattering": 5, "tunnelling_percent_of_conductivity": 3}, "ground_state": {"method": "r²SCAN+U", "program": "dft", "energy_above_hull_meV_per_atom": 0, "magnetic_order": "ferromagnetic"}, "notes_on_the_results": {"notes": ["The conductivity would be 6% higher without four-phonon scattering, and 1% lower in the relaxation-time approximation.", "Our own correction for the longest sound waves, which phono3py's mesh samples poorly, gives 12% of the conductivity.", "The grains' walls are taken to scatter every phonon. The conductivity in grains includes 0.50 W/(m K) of tunnelling, which was calculated again with the walls' scattering added to the modes' widths. The values by axis within one grain include tunnelling.", "Tunnelling isn't calculated again for the mean values without four-phonon scattering and with one isotope of each element, but is held at 0.50 W/(m K).", "By the fitted force constants, the lowest optical mode at Γ is 127 cm⁻¹, with 51% of its kinetic energy on O (38% on O2 and 13% on O1) and 48% on F; and the lowest mode of the waves that double the cell, at q = (1/2, 0, 1/2), is 100 cm⁻¹, moving the atoms mostly along c, with 66% of its kinetic energy on V (39% on V2 and 27% on V1) and 30% on O (15% on O1 and 15% on O2). A mode can be low because its atoms are heavy, so these shares needn't show which atom is held most loosely.", "A separate calculation of its harmonic spectrum, by frozen waves, found no imaginary mode at its own wavevectors.", "The remaining notes are on the crystal's structure and ground state.", "The gap depends on the magnetic order: on the k-points of the final runs in r²SCAN+U, an order with opposed spins at +1.6 meV per V has a gap about 0.8 eV wider than the given order's."]}, "run_times": {"this_property": ["Drawing of randomly displaced supercells: 2 s on 4 vCPUs (AMD EPYC).", "r²SCAN+U single point, 122 runs (spin-polarised): from 41 s (36 atoms, 45 k-points) to 4.7 min (60 atoms, 80 k-points) on 16 vCPUs (AMD EPYC), summing to 3.1 h.", "PBEsol+U single point, 6 runs (12 atoms, spin-polarised): from 6 s (45 k-points, light settings) to 24 s (360 k-points) on 4 vCPUs (AMD EPYC), summing to 74 s.", "PBEsol+U search for the lowest filling of the orbitals, 2 runs (12 atoms, 3×3×3 k-mesh, spin-polarised, light settings): 5 to 33 s each on 4 vCPUs (AMD EPYC).", "PBEsol+U relaxation (12 atoms, 192 k-points, spin-polarised, 8 steps): 16 s on 16 vCPUs (AMD EPYC).", "PBEsol+U single point with band energies (12 atoms, 288 k-points, bands at 176 k-points, spin-polarised): 13 s on 16 vCPUs (AMD EPYC).", "PBEsol+U single point with band energies (12 atoms, 288 k-points, bands at 4 k-points, spin-polarised): 14 s on 4 vCPUs (AMD EPYC).", "PBEsol+U DFPT permittivity and Born charges with their ground state (12 atoms, 192 k-points, further k-points of its own for the field's response, spin-polarised): 43 s on 16 vCPUs (AMD EPYC).", "phono3py and FourPhonon, phonon Boltzmann transport with three-phonon scattering and randomly sampled four-phonon processes, after a fit of force constants to given forces (12 atoms, 686 three-phonon q-points): 4.5 min on 16 vCPUs (AMD EPYC).", "Together these used 52 vCPU-hours."]}}